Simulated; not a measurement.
{"formula": "LiCa3SbO6", "space_group": "R-3c", "property": "infrared spectrum", "method": {"name": "r²SCAN, from the harmonic vibrations at Γ and the Born charges", "program": "dft", "known_error": "In our tests of r²SCAN on 200 measured infrared and Raman lines of 41 crystals, half of the frequencies were within 1.6% and nine in ten within 7%, soft ones worst, but no intensity was compared with a measurement."}, "notes": ["By symmetry, the optical modes are 4A1g + 10Eg, seen in Raman spectra alone; 6A2u + 11Eu, seen in infrared spectra alone; and 5A1u + 6A2g, seen in neither.", "Only a few kinds of bond are examined in naming a mode's motion, so it may also stretch others.", "The lines are at their harmonic, transverse frequencies. Stability away from Γ wasn't calculated. Intensities are areas, averaged over directions and for a mole of the formula as it's written. A relative one has the largest as 100, and is null where symmetry forbids the line. Brackets give the direction of the field that is absorbed. Only the main shares of the kinetic energy are given.", "The values leave out spin–orbit coupling.", "The remaining notes are on the crystal's structure and ground state.", "The gap in r²SCAN is typically 20 to 30% too narrow, by our tests."], "caution": "Some of these results are doubtful; see the notes after them.", "structure": {"cell": {"a": 9.387, "c": 10.824}, "sites": [["Li", "6a", 0, 0, 0.25], ["Ca", "18e", 0.3458, 0, 0.25], ["Sb", "6b", 0, 0, 0], ["O", "36f", 0.0332, 0.1864, 0.3945]], "relaxed_in": "r²SCAN", "starting_structure": "a calculated one from the Materials Cloud three-dimensional crystals database, as copied in the data set Massive Atomic Diversity"}, "values": {"infrared_active_lines": 17, "strongest_line_cm-1": 240, "its_intensity_km_per_mol": 1501, "total_intensity_km_per_mol": 7331, "highest_polar_longitudinal_frequency_cm-1": 728, "lines": [{"frequency_cm-1": 103, "symmetry": "Eg", "relative_intensity": null, "raman_active": true, "kinetic_energy": "O 57%, Li 35%"}, {"frequency_cm-1": 129, "symmetry": "Eu (⊥ c)", "relative_intensity": 31, "raman_active": false, "kinetic_energy": "Li 57%, Ca 17%, O 16%"}, {"frequency_cm-1": 141, "symmetry": "A2u (∥ c)", "relative_intensity": 2, "raman_active": false, "kinetic_energy": "Ca 60%, O 23%, Sb 16%"}, {"frequency_cm-1": 146, "symmetry": "Eu (⊥ c)", "relative_intensity": 2, "raman_active": false, "kinetic_energy": "Sb 40%, Ca 33%, O 23%"}, {"frequency_cm-1": 147, "symmetry": "Eg", "relative_intensity": null, "raman_active": true, "kinetic_energy": "O 94%", "motion": "turns SbO₆ groups"}, {"frequency_cm-1": 152, "symmetry": "A1u", "relative_intensity": null, "raman_active": false, "kinetic_energy": "Sb 54%, Ca 25%, O 20%", "motion": "shifts SbO₆ groups"}, {"frequency_cm-1": 160, "symmetry": "A1g", "relative_intensity": null, "raman_active": true, "kinetic_energy": "Ca 81%, O 19%"}, {"frequency_cm-1": 162, "symmetry": "Eg", "relative_intensity": null, "raman_active": true, "kinetic_energy": "Ca 53%, O 33%"}, {"frequency_cm-1": 165, "symmetry": "Eu (⊥ c)", "relative_intensity": 0, "raman_active": false, "kinetic_energy": "Ca 55%, Sb 23%, O 20%"}, {"frequency_cm-1": 171, "symmetry": "A2g", "relative_intensity": null, "raman_active": false, "kinetic_energy": "O 98%", "motion": "turns SbO₆ groups"}, {"frequency_cm-1": 188, "symmetry": "A2g", "relative_intensity": null, "raman_active": false, "kinetic_energy": "Ca 97%"}, {"frequency_cm-1": 210, "symmetry": "A2u (∥ c)", "relative_intensity": 6, "raman_active": false, "kinetic_energy": "Ca 69%, Sb 17%"}, {"frequency_cm-1": 220, "symmetry": "Eg", "relative_intensity": null, "raman_active": true, "kinetic_energy": "Ca 72%, Li 17%"}, {"frequency_cm-1": 231, "symmetry": "Eu (⊥ c)", "relative_intensity": 4, "raman_active": false, "kinetic_energy": "Ca 53%, O 34%"}, {"frequency_cm-1": 233, "symmetry": "A1g", "relative_intensity": null, "raman_active": true, "kinetic_energy": "O 81%, Ca 19%", "motion": "turns SbO₆ groups"}, {"frequency_cm-1": 236, "symmetry": "A1u", "relative_intensity": null, "raman_active": false, "kinetic_energy": "Ca 61%, O 23%, Sb 16%"}, {"frequency_cm-1": 240, "symmetry": "Eu (⊥ c)", "relative_intensity": 100, "raman_active": false, "kinetic_energy": "Ca 55%, O 39%"}, {"frequency_cm-1": 244, "symmetry": "Eg", "relative_intensity": null, "raman_active": true, "kinetic_energy": "Ca 91%"}, {"frequency_cm-1": 251, "symmetry": "A2u (∥ c)", "relative_intensity": 36, "raman_active": false, "kinetic_energy": "O 69%, Ca 18%", "motion": "bends SbO₆ groups"}, {"frequency_cm-1": 258, "symmetry": "Eu (⊥ c)", "relative_intensity": 24, "raman_active": false, "kinetic_energy": "O 81%, Ca 18%", "motion": "bends SbO₆ groups"}, {"frequency_cm-1": 265, "symmetry": "A2g", "relative_intensity": null, "raman_active": false, "kinetic_energy": "Ca 93%"}, {"frequency_cm-1": 275, "symmetry": "A2u (∥ c)", "relative_intensity": 62, "raman_active": false, "kinetic_energy": "O 65%, Li 17%, Ca 17%", "motion": "bends SbO₆ groups"}, {"frequency_cm-1": 306, "symmetry": "Eg", "relative_intensity": null, "raman_active": true, "kinetic_energy": "Ca 67%, Li 25%"}, {"frequency_cm-1": 319, "symmetry": "A1u", "relative_intensity": null, "raman_active": false, "kinetic_energy": "O 91%", "motion": "bends SbO₆ groups"}, {"frequency_cm-1": 335, "symmetry": "A2g", "relative_intensity": null, "raman_active": false, "kinetic_energy": "O 82%", "motion": "bends SbO₆ groups"}, {"frequency_cm-1": 341, "symmetry": "Eu (⊥ c)", "relative_intensity": 19, "raman_active": false, "kinetic_energy": "O 67%, Sb 16%", "motion": "bends SbO₆ groups"}, {"frequency_cm-1": 374, "symmetry": "Eu (⊥ c)", "relative_intensity": 36, "raman_active": false, "kinetic_energy": "O 45%, Sb 27%, Li 18%", "motion": "bends SbO₆ groups"}, {"frequency_cm-1": 383, "symmetry": "Eg", "relative_intensity": null, "raman_active": true, "kinetic_energy": "O 98%", "motion": "bends SbO₆ groups"}, {"frequency_cm-1": 411, "symmetry": "A1g", "relative_intensity": null, "raman_active": true, "kinetic_energy": "O 100%", "motion": "bends SbO₆ groups"}, {"frequency_cm-1": 421, "symmetry": "Eg", "relative_intensity": null, "raman_active": true, "kinetic_energy": "O 94%", "motion": "bends SbO₆ groups"}, {"frequency_cm-1": 432, "symmetry": "Eu (⊥ c)", "relative_intensity": 15, "raman_active": false, "kinetic_energy": "O 64%, Sb 20%, Ca 15%", "motion": "bends SbO₆ groups"}, {"frequency_cm-1": 432, "symmetry": "A1u", "relative_intensity": null, "raman_active": false, "kinetic_energy": "O 74%, Sb 18%", "motion": "bends SbO₆ groups"}, {"frequency_cm-1": 443, "symmetry": "A2g", "relative_intensity": null, "raman_active": false, "kinetic_energy": "Li 78%, O 19%"}, {"frequency_cm-1": 480, "symmetry": "A2u (∥ c)", "relative_intensity": 0, "raman_active": false, "kinetic_energy": "Li 66%, Sb 17%, O 16%"}, {"frequency_cm-1": 589, "symmetry": "Eg", "relative_intensity": null, "raman_active": true, "kinetic_energy": "O 100%", "motion": "stretches Sb–O antisymmetrically"}, {"frequency_cm-1": 603, "symmetry": "A2u (∥ c)", "relative_intensity": 61, "raman_active": false, "kinetic_energy": "O 90%", "motion": "stretches Sb–O antisymmetrically"}, {"frequency_cm-1": 611, "symmetry": "Eu (⊥ c)", "relative_intensity": 8, "raman_active": false, "kinetic_energy": "O 92%", "motion": "stretches Sb–O antisymmetrically"}, {"frequency_cm-1": 637, "symmetry": "A1u", "relative_intensity": null, "raman_active": false, "kinetic_energy": "O 91%", "motion": "stretches Sb–O antisymmetrically"}, {"frequency_cm-1": 639, "symmetry": "Eu (⊥ c)", "relative_intensity": 82, "raman_active": false, "kinetic_energy": "O 90%", "motion": "stretches Sb–O antisymmetrically"}, {"frequency_cm-1": 641, "symmetry": "Eg", "relative_intensity": null, "raman_active": true, "kinetic_energy": "O 97%", "motion": "stretches Sb–O antisymmetrically"}, {"frequency_cm-1": 715, "symmetry": "A1g", "relative_intensity": null, "raman_active": true, "kinetic_energy": "O 100%", "motion": "stretches Sb–O symmetrically"}, {"frequency_cm-1": 716, "symmetry": "A2g", "relative_intensity": null, "raman_active": false, "kinetic_energy": "O 97%", "motion": "stretches Sb–O symmetrically"}]}, "ground_state": {"method": "r²SCAN", "program": "dft", "energy_above_hull_meV_per_atom": 0, "magnetic_order": "none"}, "notes_on_the_results": {"notes": ["The second strongest line, at 639 cm⁻¹, is 82% as strong as the strongest, so a small error could make them change places.", "The Born charges, as means over directions and each element's atoms, are 1.06 for Li, 2.43 for Ca, 4.30 for Sb and −2.11 for O. A line's dipole needn't follow from the mean Born charges, since their principal values run from −2.75 to −1.73 for O."]}, "run_times": {"this_property": ["r²SCAN DFPT Γ-point phonons, permittivity and Born charges with their ground state (22 atoms, 54 k-points, further k-points of its own for the field's response): 35 s on 16 vCPUs (AMD EPYC)."]}}